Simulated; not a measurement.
{"formula": "Co2MnGe", "space_group": "Fm-3m", "property": "relaxed structure and ground state", "method": {"name": "vdW-DF2", "program": "VASP 6.6.1", "in_general": "The crystal is relaxed with density functional theory in VASP, a plane-wave PAW code, using vdW-DF2, a nonlocal van der Waals functional, with spin. DFT starts from a learned potential's guess (PET-MAD or PET-OMat) where that lies near the starting structure, and from the starting structure too where the guess goes far. A few collinear magnetic orders are tried wherever a moment survives, and the relaxation keeps the starting symmetry unless such an order lowers it. All this is at 0 K, for perfectly ordered crystals, without zero-point energy, spin–orbit coupling or a Hubbard U. VASP gives the energies, forces and stresses, and our own optimiser moves the atoms and the cell, with the stress corrected for the finite cutoff.", "caveats": ["This functional's exchange is a GGA's, which makes a magnetic insulator's gap far too narrow, or closes it. In our test rev-vdW-DF2 gave NiCl₂ 1.0 eV, where HSE06 gave 4.2."]}, "notes": ["This functional's exchange is a GGA's, which makes a magnetic insulator's gap far too narrow, or closes it. In our test rev-vdW-DF2 gave NiCl₂ 1.0 eV, where HSE06 gave 4.2."], "values": {"volume_Å3_per_atom": 12.65, "density_g_per_cm3": 8.05, "formation_energy_eV_per_atom": -0.077, "band_gap_eV": 0.0, "magnetic_order": "ferromagnetic", "net_spin_moment_μB_per_formula_unit": 5.0, "largest_atomic_spin_moment_μB": 3.02}, "structure": {"cell": {"a": 5.872}, "sites": [["Co", "8c", 0.25, 0.25, 0.25], ["Mn", "4a", 0, 0, 0], ["Ge", "4b", 0.5, 0.5, 0.5]], "relaxed_in": "vdW-DF2", "starting_structure": "a calculated one from the Materials Project", "before_relaxation": {"space_group": "Fm-3m", "cell": {"a": 5.686}, "sites": [["Co", "8c", 0.25, 0.25, 0.25], ["Mn", "4a", 0, 0, 0], ["Ge", "4b", 0.5, 0.5, 0.5]]}}, "notes_on_the_results": {"notes": ["Relaxed Co₂MnGe: space group Fm-3m, 4 atoms in the primitive cell, 12.65 Å³ per atom, 8.05 g/cm³", "Neighbours: Co has 4 Ge at 2.54 Å, 4 Mn at 2.54 Å and 6 Co at 2.94 Å. Mn has 8 Co at 2.54 Å and 6 Ge at 2.94 Å. Ge has 8 Co at 2.54 Å and 6 Mn at 2.94 Å.", "Formation energy: −0.077 eV per atom, from ferromagnetic hcp Co (space group P6_3/mmc), antiferromagnetic γ-Mn (space group I4/mmm, not its usual form) and Ge (space group Fd-3m).", "Magnetism: ferromagnetic, with a net moment of 5.00 μB per formula unit (μ₀M = 1.152 T). The moments within atomic spheres, whose radii are about 0.4 of each atom's shortest bond and so grow with it, are Co 1.02, Mn 3.02, Ge −0.03 μB.", "This is the lowest state found from eight collinear starts. On the structure relaxed from parallel spins, rougher runs with fewer k-points give the states these energies in meV per Co or Mn atom, by the share of Mn–Mn pairs that are opposed: parallel, 0; half at 4.15 Å and 2/3 at 5.87 Å, +103; half at 4.15 Å and all at 5.87 Å, +128; 2/3 at 4.15 Å and none at 5.87 Å, +130. With each relaxed and with the full k-points, the best other state of this shape lies 127 meV per Co or Mn atom higher. One opposed order ends in a cell of another shape, which differs from this one by a strain of up to 14%, and lies 101 meV per Co or Mn atom above this state. That isn't a coupling of the spins, and isn't counted as one. An order that turns over less often, as with two layers up and two down, or unevenly, as with one spin in four, lies closer to parallel spins, at +103 meV per Co or Mn atom in the rougher runs, but isn't counted as the best other state. The list leaves out further states, from +154 up.", "Band gap (vdW-DF2): none, so it is a metal. The density of states at the Fermi level, averaged over about 0.1 eV, is 0.35 per eV per atom. Its spin polarisation is 95%, in favour of the majority spin. It is on the verge of being a half-metal, and isn't counted as one: the minority spin has a gap of 0.57 eV, with the Fermi level within 0.05 eV of its lower edge."]}, "run_times": {"this_calculation": ["VASP, vdW-DF2 single point, 9 runs (spin-polarised): from 20 s (4 atoms, 5×5×5 k-mesh, light settings) to 4.6 min (8 atoms, 500 k-points) on 16 vCPUs (AMD EPYC), summing to 16 min.", "VASP, vdW-DF2 single point (16 atoms, 128 k-points, spin-polarised, light settings): 8.4 min on 32 vCPUs (AMD EPYC).", "The learned potential PET-OMat, finite-difference Hessian to precondition DFT's relaxation, 9 runs: from 10 s (4 atoms) to 13 s (8 atoms) on 4 vCPUs (AMD EPYC), summing to 1.8 min.", "VASP, vdW-DF2 relaxation, 9 runs (spin-polarised): from 1.7 min (4 atoms, 7×7×7 k-mesh, 3 steps) to 25 min (8 atoms, 245 k-points, 10 steps) on 16 vCPUs (AMD EPYC), summing to 1.9 h.", "VASP, vdW-DF2 single point with band energies (4 atoms, 13×13×13 k-mesh, bands at 107 k-points, spin-polarised): 2.3 min on 16 vCPUs (AMD EPYC).", "Together these used 40 vCPU-hours."]}}